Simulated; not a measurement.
{"formula": "Dy2Mo2O7", "space_group": "I4_1/a", "property": "magnetic ground state among collinear orders", "method": {"name": "r²SCAN+U (U = 2.7 eV on Mo)", "program": "our DFT code", "known_error": "On oxides and halides with a U in our tests, it told rightly whether a magnet has a net moment or is an antiferromagnet in 158 of 184, missed measured ordered moments by 0.3 μB on average, and gave an order to 10 of 11 that really have none. Its competing phases and elements may have used one too. Put on one zero, their energies agreed within 0.13 meV per atom in nine of ten, but about one magnetic run in fifty ended in another state."}, "notes": ["The moments are spins alone, and a site's is that within a sphere whose radius is about 0.4 of its atom's shortest bond. That holds only a third to three quarters of a 4d or 5d ion's spin.", "Dy is calculated as trivalent, with its 4f electrons held in the core, so their moment and levels are left out. Its PAW file is pslibrary's, regenerated with an added f projector that was set by agreement with VASP.", "The gap in r²SCAN+U may be too narrow, but a U on Mo or W can also open a gap in a crystal that is really a metal.", "With a U, an order of the d orbitals can distort a crystal far more than it really does."], "caution": "Some of these results are doubtful; see the notes after them.", "structure": {"origin_choice": 2, "cell": {"a": 7.279, "c": 10.265}, "sites": [["Dy", "8c", 0, 0, 0], ["Mo", "8d", 0, 0, 0.5], ["O", "4a", 0, 0.25, 0.125], ["O", "8e", 0, 0.25, 0.4124], ["O", "16f", 0.211, 0.0335, 0.633]], "relaxed_in": "r²SCAN+U (U = 2.7 eV on Mo)", "starting_structure": "a calculated one from the Materials Project"}, "values": {"magnetic_order_without_4f_moments": "ferromagnetic", "kind_of_order_is_decided_in_this_method": true, "net_moment_without_4f_moments_μB_per_formula_unit": 4.0, "magnetisation_without_4f_moments_T": 0.34, "site_moments_without_4f_moments_μB": {"Mo": 1.15}, "list_of_orders": [{"order": "parallel spins", "energy_meV_per_magnetic_atom": 0}, {"order": "spins opposed in 1/4 of the Mo–Mo pairs at 3.64 Å and half at 6.30 Å", "energy_meV_per_magnetic_atom": 11.2}, {"order": "spins opposed in 1/3 of the Mo–Mo pairs at 3.64 Å and 2/3 at 6.30 Å", "energy_meV_per_magnetic_atom": 14.1}, {"order": "spins opposed in 2/3 of the Mo–Mo pairs at 3.64 Å and 1/3 at 6.30 Å", "energy_meV_per_magnetic_atom": 29}]}, "ground_state": {"method": "r²SCAN+U", "program": "our DFT code", "energy_above_hull_meV_per_atom": 0}, "notes_on_the_results": {"notes": ["By their coarse meshes of k-points, the list's energies can be several meV off.", "The crystal's relaxation began in space group Fd-3m with 22 atoms in the primitive cell, and didn't keep that symmetry.", "This is the lowest state found from nine collinear starts. The list's distances and energies, per Mo, are from rougher runs with fewer k-points, on the structure relaxed from parallel spins. With the two compared states relaxed and with the full k-points, the best other state lies 9.0 meV per Mo higher. The gap depends on the magnetic order: on the k-points of the final runs in r²SCAN+U, an order with opposed spins at +9.0 meV per Mo has a gap about 0.3 eV wider than the given order's. The list leaves out further states, from +30 up.", "The electrons with a U may settle in several states, and this is the lowest that a search found in this cell. The orbitals with a U have less symmetry than the starting structure, and the atoms were free to follow. A run that starts from free atoms' orbitals, with high parallel spins, ends instead in a metal. That lies 19 meV per atom above the lowest state that a search of the orbitals finds, with both on a starting guess that a learned potential had relaxed and DFT hadn't."]}}